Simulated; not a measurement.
{"material": "amorphous Hf₇₈La₂₂ oxynitride with 44% N", "family": "amorphous high-κ oxides", "design": {"base": "Hf", "second": "La", "second_percent": 22, "third": null, "third_percent": 0, "fourth": null, "fourth_percent": 0, "nitrogen": 44}, "nominal_atomic_percent": {"Hf": 30.6, "La": 8.63, "N": 26.74, "O": 34.03}, "method": "One cell of this glass, which learned potentials quenched from the melt and DFT then relaxed. One cell's values scatter about the glass's. Springs kept the hot anions from pairing. So fast a quench leaves more disorder than a real glass has, and the composition may really crystallise or unmix. VASP then calculated the cells in r²SCAN+rVV10 at one k-point, without spin. A cell counts as relaxed if no force is over 0.15 eV/Å. A learned potential proposes how the ions follow a strain or a field, and directions in which it slides are pinned. That can leave one cell's modulus a fifth too high. The moduli are Voigt's averages, an upper bound. Neighbours are counted within 1.32 times the cation's usual distance to its three nearest anions, and their means are over the cations. The mean bond length averages each kind of bond's median. The formation energy is from the elements' crystals and molecules, whose runs had their own cutoff and k-meshes, with no correction. The electrons' responses are plain r²SCAN's. The spectrum is of independent electrons on a finer mesh, with the empty bands raised by HSE06's shift. Tauc's line is fitted where α is 30,000 to 200,000 per cm, and no gap is given where it ends well below the cells' lowest transitions. The index is at 633 nm, from ε∞ in a finite field, with that spectrum's dispersion.", "check_against_measurements": {"summary": "Against measurements on dense films and bulk glasses of oxides and oxynitrides, this method's mean error, and its root-mean-square error in a change, were: density 1% low and 5% (45 cases); Young's modulus 18% low and 21% (29 cases); index 1% high and 3% (34 cases); dielectric constant κ 3% low and 37% (76 cases); Tauc gap 13% low and 23% (31 cases, and 1 with no value). Over amorphous materials of all sorts, they were 1% high and 2% for 50 bond lengths, and 1% high and 13% for 53 coordination numbers. No formation energy or thermal conductivity was compared.", "properties": {"density": {"bar": "met", "least_change_taken_as_resolved": "12%"}, "Young's modulus": {"bar": "missed, with an error in a change of 21% (23% among films), against a bar of 11% and 64% for predicting no change", "least_change_taken_as_resolved": "26%"}, "refractive index": {"bar": "missed, with an error in a change of 4.1% among films, against a bar of 3.5% and 19% for predicting no change", "least_change_taken_as_resolved": "7%"}, "dielectric constant κ": {"bar": "missed, with an error in a change of 37% (45% among films), against a bar of 15% and 90% for predicting no change", "least_change_taken_as_resolved": "57%"}, "Tauc gap": {"bar": "missed, with an error in a change of 23%, against a bar of 9% and 39% for predicting no change", "least_change_taken_as_resolved": "26%"}, "mean bond length": {"bar": "missed, with an error in a change of 2.7% among films, against a bar of 2% and 22% for predicting no change", "least_change_taken_as_resolved": "4%"}, "mean coordination number": {"bar": "missed, with an error in a change of 13% (15% among films), against a bar of 10% and 69% for predicting no change", "least_change_taken_as_resolved": "17%"}}}, "atoms_in_the_cell": {"Hf": 31, "La": 9, "N": 27, "O": 35}, "density_g_per_cm3": 8.944, "youngs_modulus_gpa": 135.187, "mean_coordination": 6.075, "mean_bond_length_angstrom": 2.245, "formation_energy_ev_per_atom": -2.848, "bulk_modulus_gpa": 133.273, "shear_modulus_gpa": 50.786, "failures": [], "structure_from_the_learned_potential": {"cubic_cell_side_angstrom": 11.274, "positions_angstrom": {"Hf": [[1.734, 2.653, 8.089], [4.751, 9.386, 4.099], [6.808, 2.687, 10.68], [11.099, 2.971, 10.669], [5.619, 9.76, 10.461], [1.602, 9.447, 3.972], [9.477, 9.88, 3.666], [7.186, 8.159, 1.244], [10.952, 1.188, 5.507], [9.073, 1.768, 8.53], [8.704, 9.055, 9.615], [7.033, 4.402, 2.871], [0.921, 5.493, 1.165], [6.838, 4.138, 8.02], [2.962, 0.971, 11.138], [5.71, 6.617, 9.789], [3.698, 5.457, 7.629], [0.484, 0.569, 2.073], [10.493, 8.495, 6.442], [10.819, 3.819, 3.512], [2.863, 3.486, 2.589], [10.567, 4.674, 6.761], [3.111, 0.796, 5.221], [2.914, 8.984, 0.544], [4.687, 1.454, 8.607], [3.741, 4.048, 10.464], [8.82, 0.454, 0.08], [10.956, 8.334, 1.123], [5.143, 3.911, 4.877], [9.161, 6.589, 3.452], [8.489, 1.714, 2.915]], "La": [[7.105, 7.422, 6.348], [5.238, 1.385, 2.184], [1.645, 6.022, 5.264], [4.467, 6.529, 2.116], [0.475, 10.766, 9.415], [3.768, 9.375, 7.639], [6.843, 0.937, 5.81], [1.167, 7.091, 9.176], [8.888, 5.333, 0.105]], "N": [[2.373, 1.734, 1.698], [8.934, 3.812, 2.635], [9.017, 8.181, 4.794], [1.468, 4.815, 3.193], [0.146, 9.769, 2.561], [3.191, 8.615, 2.927], [9.238, 11.165, 9.316], [7.42, 6.214, 1.944], [10.492, 8.717, 10.449], [6.749, 2.421, 3.899], [3.752, 5.926, 9.67], [9.005, 2.712, 10.501], [10.594, 1.659, 3.537], [5.132, 7.961, 0.31], [5.822, 5.89, 7.757], [1.537, 4.627, 7.392], [11.093, 2.303, 8.608], [10.489, 6.416, 1.873], [4.729, 2.169, 10.835], [6.866, 2.069, 8.738], [7.486, 9.973, 11.199], [1.561, 7.443, 0.637], [7.336, 1.557, 1.128], [2.713, 0.84, 9.068], [10.196, 5.412, 4.824], [4.909, 4.134, 2.667], [6.461, 4.635, 10.226]], "O": [[0.589, 9.168, 7.789], [11.234, 5.146, 10.557], [4.865, 0.077, 4.066], [7.798, 7.289, 10.585], [3.897, 3.43, 8.365], [1.622, 0.263, 3.905], [8.785, 8.561, 7.646], [1.578, 1.283, 6.46], [4.317, 10.766, 0.483], [3.035, 9.977, 5.426], [2.904, 8.968, 9.817], [9.18, 1.403, 6.476], [1.958, 3.086, 10.262], [0.719, 8.061, 5.031], [5.955, 8.438, 8.894], [1.685, 10.597, 0.409], [9.483, 0.036, 1.895], [2.811, 7.232, 7.284], [8.793, 4.25, 7.677], [3.546, 2.615, 4.412], [5.338, 10.887, 8.876], [8.065, 11.239, 4.089], [11.053, 1.04, 0.119], [6.09, 8.531, 2.928], [10.66, 10.39, 5.344], [4.504, 0.849, 6.672], [8.993, 8.572, 2.101], [6.73, 5.353, 4.599], [0.066, 3.564, 1.357], [0.003, 3.207, 5.523], [2.969, 4.79, 0.924], [6.02, 3.157, 6.478], [5.466, 8.872, 5.875], [3.927, 5.324, 5.514], [10.876, 6.632, 7.256]]}}, "structure_relaxed_by_dft": {"cubic_cell_side_angstrom": 11.276, "positions_angstrom": {"Hf": [[1.747, 2.655, 8.111], [4.736, 9.397, 4.119], [6.813, 2.65, 10.666], [11.099, 2.954, 10.66], [5.653, 9.784, 10.466], [1.567, 9.47, 4.013], [9.485, 9.913, 3.671], [7.193, 8.167, 1.276], [11.006, 1.21, 5.474], [9.091, 1.721, 8.509], [8.711, 9.016, 9.622], [7.021, 4.45, 2.916], [0.938, 5.486, 1.144], [6.821, 4.113, 8.004], [2.914, 1.009, 11.122], [5.726, 6.625, 9.807], [3.678, 5.459, 7.649], [0.484, 0.576, 2.075], [10.512, 8.499, 6.44], [10.768, 3.838, 3.47], [2.856, 3.486, 2.601], [10.521, 4.687, 6.731], [3.112, 0.816, 5.203], [2.932, 9.015, 0.52], [4.698, 1.437, 8.588], [3.814, 4.05, 10.471], [8.836, 0.421, 0.086], [10.99, 8.33, 1.133], [5.127, 3.938, 4.88], [9.16, 6.66, 3.455], [8.472, 1.727, 2.879]], "La": [[7.087, 7.454, 6.397], [5.23, 1.359, 2.144], [1.638, 6.005, 5.277], [4.358, 6.566, 2.103], [0.497, 10.739, 9.42], [3.724, 9.416, 7.637], [6.837, 0.954, 5.77], [1.178, 7.09, 9.173], [8.908, 5.301, 0.178]], "N": [[2.386, 1.721, 1.733], [8.901, 3.775, 2.52], [9.012, 8.226, 4.816], [1.448, 4.807, 3.187], [0.156, 9.786, 2.558], [3.163, 8.634, 2.957], [9.251, 11.121, 9.31], [7.473, 6.251, 2.007], [10.509, 8.679, 10.452], [6.745, 2.445, 3.878], [3.746, 5.939, 9.689], [9.009, 2.682, 10.495], [10.581, 1.681, 3.527], [5.129, 7.999, 0.297], [5.842, 5.883, 7.788], [1.571, 4.639, 7.417], [11.111, 2.253, 8.61], [10.509, 6.416, 1.886], [4.736, 2.121, 10.834], [6.87, 2.048, 8.713], [7.523, 9.956, 11.213], [1.593, 7.439, 0.67], [7.329, 1.486, 1.105], [2.731, 0.809, 9.036], [10.125, 5.408, 4.806], [4.915, 4.186, 2.685], [6.365, 4.606, 10.287]], "O": [[0.623, 9.186, 7.758], [11.248, 5.127, 10.563], [4.85, 0.086, 4.04], [7.797, 7.246, 10.634], [3.93, 3.436, 8.385], [1.553, 0.307, 3.957], [8.831, 8.488, 7.672], [1.608, 1.343, 6.452], [4.31, 10.775, 0.459], [3.021, 10.007, 5.42], [2.821, 8.968, 9.804], [9.203, 1.368, 6.459], [1.999, 3.029, 10.287], [0.691, 8.024, 5.003], [6.061, 8.448, 8.911], [1.686, 10.609, 0.416], [9.526, 0.053, 1.894], [2.824, 7.247, 7.294], [8.771, 4.246, 7.661], [3.552, 2.637, 4.413], [5.329, 10.865, 8.853], [8.05, 11.243, 4.064], [11.088, 1.038, 0.11], [6.065, 8.543, 2.933], [10.71, 10.386, 5.328], [4.5, 0.849, 6.653], [9.011, 8.588, 2.122], [6.725, 5.366, 4.663], [0.055, 3.561, 1.347], [11.254, 3.238, 5.515], [2.975, 4.762, 0.928], [6.014, 3.151, 6.462], [5.449, 8.907, 5.904], [3.918, 5.351, 5.534], [10.912, 6.624, 7.214]]}}, "run_times": ["melt and quench on the learned potential PET-MAD-S 1.6 (with VASP's single points, to correct its pressure), 6 runs (97 to 102 atoms): 5,742 to 6,956 s each on 4 vCPUs (AMD EPYC).", "r²SCAN+rVV10 relaxation in VASP, 6 runs (97 to 102 atoms): 597 to 1,712 s each on 16 vCPUs (AMD EPYC, Intel Xeon).", "r²SCAN response to a field in VASP, 4 runs (97 to 102 atoms): 1,560 to 3,828 s each on 16 vCPUs (AMD EPYC, Intel Xeon).", "r²SCAN response to a field in VASP (again, by damped steps, as the Born charges had missed their sum rule), 2 runs (99 to 102 atoms): 4,173 to 4,645 s each on 16 vCPUs (AMD EPYC).", "r²SCAN+rVV10 force constants in VASP, 4 runs (97 to 102 atoms): 956 to 1,288 s each on 16 vCPUs (AMD EPYC, Intel Xeon).", "r²SCAN+rVV10 elastic constants in VASP, 6 runs (97 to 102 atoms): 1,388 to 2,370 s each on 16 vCPUs (AMD EPYC, Intel Xeon).", "HSE06 levels in VASP, 4 runs (97 to 102 atoms): 343 to 419 s each on 16 vCPUs (AMD EPYC, Intel Xeon).", "r²SCAN optical spectrum in VASP, 4 runs (97 to 102 atoms): 652 to 1,138 s each on 16 vCPUs (AMD EPYC, Intel Xeon)."]}